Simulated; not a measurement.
{"formula": "Na2Se2O7", "space_group": "P-1", "property": "refractive index and optical absorption", "method": {"name": "r²SCAN by independent particles, moved to HSE06's gap, without excitons, local fields, phonons or spin–orbit coupling", "program": "dft", "known_error": "In our tests on 54 crystals with direct gaps over 1.2 eV, it missed the refractive index measured below the gap by 3% on average, while Abbe numbers were about a quarter too high, and absorption near the edge was often only half the measured."}, "notes": ["The remaining notes are on the crystal's structure and ground state.", "The gap in r²SCAN is typically 20 to 30% too narrow, by our tests."], "caution": "The crystal's structure or ground state is in some doubt; see the notes after the results.", "structure": {"cell": {"a": 6.974, "b": 6.96, "c": 7.053, "alpha": 82.28, "beta": 65.88, "gamma": 81.57}, "sites": [["Na", "2i", 0.2305, 0.3517, 0.3974], ["Na", "2i", 0.2449, 0.9293, 0.7653], ["Se", "2i", 0.2516, 0.8615, 0.2802], ["Se", "2i", 0.3058, 0.4033, 0.8627], ["O", "2i", 0.1468, 0.4239, 0.1019], ["O", "2i", 0.1329, 0.6904, 0.4489], ["O", "2i", 0.132, 0.9701, 0.1352], ["O", "2i", 0.2452, 0.2727, 0.7267], ["O", "2i", 0.3337, 0.0085, 0.3861], ["O", "2i", 0.4056, 0.6016, 0.7363], ["O", "2i", 0.4785, 0.7477, 0.0873]], "relaxed_in": "r²SCAN", "starting_structure": "a calculated one from the Materials Project"}, "values": {"refractive_index_at_long_wavelengths": 1.67, "electronic_permittivity": 2.79, "refractive_index_at_589_nm": 1.69, "refractive_index_at_589_nm_by_polarisation": {"at 19° from a": 1.68, "at 28° from b": 1.69, "nearly perpendicular to the ab plane": 1.7}, "birefringence_at_long_wavelengths": 0.022, "birefringence_at_589_nm": 0.021, "abbe_number": 45, "onset_of_direct_absorption_at_1_per_μm_eV": 5.67, "onset_above_band_gap_eV": 0.51, "onset_of_direct_absorption_at_10_per_μm_eV": 6.23, "direct_absorption_at_589_nm_per_μm": 0, "efficiency_of_an_ideal_solar_cell_0.5_μm_thick_by_direct_absorption_percent": 0.0}, "ground_state": {"method": "r²SCAN", "program": "dft", "energy_above_hull_meV_per_atom": 0, "magnetic_order": "none"}, "notes_on_the_results": {"notes": ["Every transition is moved up by 1.32 eV, which makes the least direct gap 5.26 eV, as in HSE06. The band gap in HSE06 is 5.17 eV, and without phonons nothing is absorbed between the two.", "The transition across r²SCAN's least direct gap, at Γ, is forbidden or nearly so: its Kane energy 2|p|²/m is under 0.01 eV. The first transition at that point whose mean Kane energy is 1 eV or more lies 0.92 eV higher.", "Direct absorption that is under 1 per μm, but can still matter in a thick piece, begins at the least direct gap of 5.26 eV.", "Some polarisation reaches 1 per μm at 5.58 eV, and at 5.86 eV all of them do, a spread of 0.28 eV. The first polarisation lies at 40° from b and the last at 39° from a, 85° apart.", "Up to 12 eV, the mean ε₂, smoothed, has peaks of 2.3 at 7.6 eV, 2.4 at 8.8 eV, 2.9 at 10.6 eV and 3.6 at 11.7 eV.", "The onsets share the error of HSE06's gap. In our tests on crystals other than halides to which it gave 4 to 6 eV, HSE06 missed 14 measured band gaps by 0.4 eV on average, nearly always too narrow, and 28 edges of absorption by as much, either way.", "The remaining notes are on the crystal's structure and ground state.", "Learned potentials relaxed some other structures of this formula and put them higher, and DFT didn't calculate them, so one may still be lower."]}, "run_times": {"this_property": ["HSE06 single point with band energies (22 atoms, 3×3×3 k-mesh, bands at 7 k-points): 43 s on 16 vCPUs (AMD EPYC).", "r²SCAN single point with independent-particle optics, 2 runs (22 atoms, 4×4×4 k-mesh): 20 s (1 k-point for the optics, 39 empty bands) and 3.6 min (67 empty bands) on 16 vCPUs (AMD EPYC).", "Together these used 75 vCPU-minutes."]}}